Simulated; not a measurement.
{"reaction": "ZrCl3(NiPr2) → ZrCl3 + NiPr2", "what": "Loss of NiPr2 from trichloro(diisopropylamido)zirconium as a radical, in the gas", "ligands": {"NiPr2": "diisopropylamido"}, "about": "Each species is calculated as one uncharged molecule in vacuum, in its lowest form found, whatever its form in a real solid, liquid or vapour. Molecules are chosen to fill series, and some have never been made.", "series": ["Loss of NiPr2 from MCl3(NiPr2) as a radical, in the gas", "Loss of X from ZrCl3X as a radical, in the gas", "Loss of NiPr2 from Zr(NiPr2)Z3 as a radical, in the gas"], "method": {"program": "The DFT code, in Gaussian basis sets, with all electrons and scalar relativity (X2C).", "structures": "Shapes, conformers and spins were searched with the learned potential OrbMol-v2. The lowest few of each spin were then relaxed in PBE0-D3(BJ), which also gave the harmonic vibrations. That used x2c-TZVPPall on C and H, and the energies' basis on other atoms.", "energies": "Single points on those structures, each with a search for lower electronic states, in x2c-TZVPPall (quadruple zeta from K on) with added diffuse functions, and with no counterpoise correction. Open shells are unrestricted, and so is a singlet where that lowers it. Each species has the spin that is lowest in ωB97M-V, which is the main method. ωB97M(2) is a double hybrid. Its second-order term can fail badly for a partly filled d shell, above all in the first row.", "CCSD(T)": "On restricted Hartree–Fock orbitals, in x2c-TZVPPall, plus MP2's change on going to x2c-QZVPPall with added diffuse functions. Hf to Hg instead have cc-pwCVTZ-PP and cc-pwCVQZ-PP, with core potentials. The valence is correlated, with any shells just under it, and the rest is frozen. It isn't extrapolated to a complete basis.", "thermal_terms": "An ideal gas at 1 bar, of rigid rotors with PBE0-D3(BJ)'s unscaled harmonic vibrations. The entropy of modes under about 100 cm⁻¹ is damped by Grimme's formula. Only one conformer counts, so entropies and free energies of floppy molecules are rough. All the methods share these terms, and the spin–orbit shift.", "charges_and_bond_orders": "Intrinsic charges and spin populations come from the DFT code's own form of intrinsic atomic orbitals, and bond orders are Wiberg–Mayer indices in similar orbitals.", "spin_orbit_coupling": "Its shift is that of self-consistent two-component PBE0, in a triple-zeta basis with spin–orbit core potentials on heavy atoms. A light degenerate radical has its first-order lowering instead, and a free F, Cl or Br atom has its hydride's shift plus that lowering (an atom's from the DFT code's built-in PBE atom)."}, "check_against_measurements": "This reaction counts as unchecked, as the check had too few cases like it. On 30 measured transition metals' bond enthalpies (nearly all to F, Cl or methyl, and none of them to Zr or Hf), ωB97M-V is off by a mean of 18 kJ/mol (4.8%), and passes the marks that were set beforehand.", "check_of_the_search": "Of 139 random reactions that were searched again, with 2.5 times the effort and other random starts, 0 of 263 species and 2 of 32 saddles came out over 4 kJ/mol lower. The largest fall in a barrier was 41 kJ/mol (13%). The reaction enthalpies moved by a mean of 0.1 kJ/mol (0.04%). That leaves out 1 whose repeat hadn't ended.", "products_less_reactants": {"enthalpy_at_298_K_kJ_per_mol": {"ωB97M-V": 381.2, "PBE0-D3(BJ)": 374.4, "r²SCAN-D4": 364.1, "ωB97M(2)": 391.2, "CCSD(T)": 392.8}, "agreement": "The 5 values agree on its sign. They span 29 kJ/mol, or 8% of ωB97M-V's.", "its_parts_kJ_per_mol": {"ωB97M-V electronic energy": 390.7, "spin–orbit shift": -0.1, "PBE0-D3(BJ) zero-point energy": -9.7, "heating to 298 K": 0.4}, "PBE0-D3(BJ)_entropy_at_298_K_J_per_mol_K": 197, "ωB97M-V_Gibbs_energy_at_1_bar_kJ_per_mol": {"298 K": 323, "500 K": 282, "700 K": 241}, "D3(BJ)_dispersion's_part_of_PBE0's_value_kJ_per_mol": 30.9}, "the_broken_bond_in_PBE0-D3(BJ)": {"ligand": "NiPr2", "distances_Å": {"Zr–N": 1.967}, "bond_order": 1.16, "relaxed_force_constant_N_per_m": 367, "ligand's_intrinsic_charge_e": -0.12, "ligand's_Bader_charge_e": -0.41, "electronic_energy_to_part_the_unrelaxed_fragments_kJ_per_mol": 422, "their_relaxation_afterwards_kJ_per_mol": {"the rest": -21, "the ligand": -18}}, "ceilings_on_the_rate": {"method": "A rough ceiling, as no path was searched: the equilibrium constant, times the rate at which the two products would rejoin if every collision of hard spheres 5 Å across did so, and at most kT/h. A barrier to rejoining, a change of spin or the need to line up makes the real rate lower, perhaps by powers of ten. It's the forward rate alone, in the high-pressure limit, so a small molecule at a reactor's pressure can be far slower, and a surface far faster. The rates aren't checked against measurements, and an error of 10 kJ/mol changes one 8-fold at 300 °C. The methods share their entropies, whose error can be tenfold too, and isn't in the spread.", "200 °C": {"log10_of_the_rate_per_s": {"ωB97M-V": -22.0, "PBE0-D3(BJ)": -21.3, "r²SCAN-D4": -20.1, "ωB97M(2)": -23.1, "CCSD(T)": -23.3}, "spread_across_methods_in_powers_of_ten": 3.2, "in_ωB97M-V": {"set_by": "the products' parting", "ΔH_kJ_per_mol": 379, "log10_of_the_prefactor_of_exp(−ΔH/RT)_per_s": 19.9}}, "300 °C": {"log10_of_the_rate_per_s": {"ωB97M-V": -14.7, "PBE0-D3(BJ)": -14.1, "r²SCAN-D4": -13.1, "ωB97M(2)": -15.6, "CCSD(T)": -15.7}, "spread_across_methods_in_powers_of_ten": 2.6, "in_ωB97M-V": {"set_by": "the products' parting", "ΔH_kJ_per_mol": 378, "log10_of_the_prefactor_of_exp(−ΔH/RT)_per_s": 19.8}}, "400 °C": {"log10_of_the_rate_per_s": {"ωB97M-V": -9.5, "PBE0-D3(BJ)": -9.0, "r²SCAN-D4": -8.2, "ωB97M(2)": -10.3, "CCSD(T)": -10.4}, "spread_across_methods_in_powers_of_ten": 2.2, "in_ωB97M-V": {"set_by": "the products' parting", "ΔH_kJ_per_mol": 377, "log10_of_the_prefactor_of_exp(−ΔH/RT)_per_s": 19.7}}}, "species": [{"species": "ZrCl3(NiPr2)", "name": "trichloro(diisopropylamido)zirconium", "formula": "C6H14Cl3NZr", "spin": "singlet", "starts_relaxed": {"by the learned potential": 32, "by DFT, until clearly higher": 1}, "in_PBE0-D3(BJ)": {"bonds_to_the_centre": [{"ligand": "Cl", "count": 1, "distances_Å": {"Zr–Cl": 2.345}, "bond_order": 1.0, "relaxed_force_constant_N_per_m": 225, "ligand's_intrinsic_charge_e": -0.36}, {"ligand": "Cl", "count": 2, "distances_Å": {"Zr–Cl": 2.361}, "bond_order": 0.93, "relaxed_force_constant_N_per_m": 214, "ligand's_intrinsic_charge_e": -0.4}, {"ligand": "NiPr2", "count": 1, "distances_Å": {"Zr–N": 1.967}, "bond_order": 1.16, "relaxed_force_constant_N_per_m": 367, "ligand's_intrinsic_charge_e": -0.12}], "angles_degrees": {"Cl–Zr–Cl": [111], "Cl–Zr–N": [107, 108]}, "centre's_charge_e": {"intrinsic": 1.27, "Bader": 2.35}, "dipole_moment_D": 4.34, "highest_filled_level_eV": -7.25, "orbital_gap_eV": 5.4, "zero_point_energy_kJ_per_mol": 520.9, "entropy_at_298_K_J_per_mol_K": 535, "strongest_harmonic_infrared_bands_[cm⁻¹,km/mol]": [[402, 203], [1213, 52], [1229, 87], [3053, 51], [3134, 75]], "atoms_Å": "Zr 0.000 0.000 0.000; Cl -1.305 -1.863 0.569; Cl 2.163 -0.640 -0.696; Cl -1.065 1.331 -1.633; C -1.740 1.125 3.114; C -0.224 1.063 3.012; C 0.334 -0.165 3.716; N 0.205 1.102 1.617; C 1.022 2.238 1.180; C 2.375 2.279 1.874; C 0.272 3.559 1.268; H -2.054 1.146 4.160; H -2.129 2.014 2.617; H -2.191 0.246 2.646; H 0.185 1.951 3.506; H -0.061 -1.077 3.263; H 1.422 -0.193 3.647; H 0.053 -0.164 4.770; H 1.236 2.079 0.101; H 2.910 1.340 1.729; H 2.985 3.090 1.473; H 2.257 2.451 2.946; H 0.036 3.801 2.306; H 0.882 4.371 0.868; H -0.657 3.512 0.701"}}, {"species": "ZrCl3", "name": "zirconium trichloride", "formula": "Cl3Zr", "spin": "doublet", "⟨S²⟩_in_ωB97M-V": 0.751, "starts_relaxed": {"by the learned potential": 16, "by DFT, until clearly higher": 5}, "in_PBE0-D3(BJ)": {"bonds_to_the_centre": [{"ligand": "Cl", "count": 3, "distances_Å": {"Zr–Cl": 2.327}, "bond_order": 1.03, "relaxed_force_constant_N_per_m": 235, "ligand's_intrinsic_charge_e": -0.36}], "angles_degrees": {"Cl–Zr–Cl": [120]}, "centre's_charge_e": {"intrinsic": 1.07, "Bader": 1.92}, "centre's_intrinsic_spin_population": 1.05, "dipole_moment_D": 0.0, "highest_filled_level_eV": -6.25, "orbital_gap_eV": 3.61, "zero_point_energy_kJ_per_mol": 8.6, "entropy_at_298_K_J_per_mol_K": 342, "strongest_harmonic_infrared_bands_[cm⁻¹,km/mol]": [[423, 245]], "atoms_Å": "Zr 0.000 0.000 0.000; Cl 0.529 -2.262 0.126; Cl -2.108 0.664 -0.728; Cl 1.581 1.598 0.600"}}, {"species": "NiPr2", "name": "diisopropylaminyl radical", "formula": "C6H14N", "smiles": "CC(C)[N]C(C)C", "spin": "doublet", "⟨S²⟩_in_ωB97M-V": 0.754}], "run_times": ["search over shapes, conformers and spins, with the learned potential OrbMol-v2, 3 runs (4 to 25 atoms): 11 to 203 s each on 4 vCPUs (AMD EPYC).", "PBE0-D3(BJ) relaxations and vibrations, in the DFT code (25 atoms): 339 s on 16 vCPUs (AMD EPYC).", "single points in four functionals, with PBE0's charges and bond orders, in the DFT code (25 atoms): 138 s on 16 vCPUs (AMD EPYC).", "PBE0-D3(BJ) relaxations and vibrations, in the DFT code (4 atoms): 356 s on 4 vCPUs (AMD EPYC).", "single points in four functionals, with PBE0's charges and bond orders, in the DFT code (4 atoms): 59 s on 4 vCPUs (AMD EPYC).", "PBE0-D3(BJ) relaxations and vibrations, in the DFT code (21 atoms): 71 s on 8 vCPUs (AMD EPYC).", "single points in four functionals, with PBE0's charges and bond orders, in the DFT code (21 atoms): 65 s on 8 vCPUs (AMD EPYC).", "PBE0 single points without and with spin–orbit coupling, in the DFT code, 2 runs (21 to 25 atoms): 50 to 93 s each on 8 vCPUs (AMD EPYC).", "CCSD(T) in a triple-zeta basis, and MP2 in a quadruple-zeta one, in the DFT code (25 atoms): 43 s on one H200.", "PBE0 single points without and with spin–orbit coupling, in the DFT code (4 atoms): 27 s on 4 vCPUs (AMD EPYC).", "CCSD(T) in a triple-zeta basis, and MP2 in a quadruple-zeta one, in the DFT code (4 atoms): 82 s on 8 vCPUs (AMD EPYC).", "CCSD(T) in a triple-zeta basis, and MP2 in a quadruple-zeta one, in the DFT code, in which at least one calculation stopped for want of memory (21 atoms): 104 s on 16 vCPUs (AMD EPYC).", "CCSD(T) in a triple-zeta basis, and MP2 in a quadruple-zeta one, in the DFT code (21 atoms): 586 s on 32 vCPUs (AMD EPYC).", "PBE0-D3(BJ) single points of the two unrelaxed fragments, in the DFT code (4 atoms): 15 s on 8 vCPUs (AMD EPYC)."]}